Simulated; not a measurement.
{"formula": "Sr2Au5Si3", "space_group": "Ibam", "property": "optical response and colour of a metal", "method": {"name": "r²SCAN", "program": "dft", "known_error": "In our tests on 21 metals, its reflectance near 633 nm missed the measured one by 4 percentage points in the median, but by 19 to 28 in copper, TiN and AuAl₂, and in an earlier test by 38 in VN."}, "notes": ["The spectrum is that of independent particles, without local fields or spin–orbit coupling. The free electrons' damping isn't calculated, but taken as 0.1 eV. The transitions between bands are smeared by 0.1 eV, and their lifetimes, which would smooth peaks and dips, are left out.", "A reflectance is a flat surface's at normal incidence, and the colour is that of its mirror reflection in daylight. They and ε are means over polarisations. The film is free-standing and has that mean ε, and the sunlight is AM1.5G. The sphere is far smaller than the wavelength, and a value for a range is a mean over photon energy.", "r²SCAN puts the filled d bands of Au too high, so any transitions from them begin too low, in a true metal by some tenths of an eV.", "The lowest plasmon is taken as the first energy at which ε₁ rises through zero with an ε₂ under 2, or under 5 if that zero is sharp. The strongest peak of energy loss can lie far higher. Over 8 eV ε₁ often grazes zero, so the plasmon can be many eV wide, and another zero could have counted. Its energy hasn't been tested against measurement."], "structure": {"cell": {"a": 10.279, "b": 12.767, "c": 6.301}, "sites": [["Sr", "8j", 0.2482, 0.3711, 0], ["Au", "4a", 0, 0, 0.25], ["Au", "8g", 0, 0.2357, 0.25], ["Au", "8j", 0.1339, 0.6094, 0], ["Si", "4b", 0.5, 0, 0.25], ["Si", "8j", 0.1287, 0.1224, 0]], "relaxed_in": "r²SCAN", "starting_structure": "a calculated one from the Alexandria database"}, "values": {"unscreened_plasma_energy_of_free_electrons_eV": 3.38, "least_unscreened_plasma_energy_over_polarisations_eV": 3.19, "polarisation_of_plasmon_and_onset": "along c", "lowest_plasmon_eV": 12.62, "interband_onset_eV": null, "reflectance_percent": {"450 nm": 56, "550 nm": 61, "633 nm": 62, "650 nm": 62}, "permittivity_at_633_nm": {"ε1": -7.8, "ε2": 16}, "interband_ε2": {"0.5 eV": 111, "0.75 eV": 64, "1 eV": 38, "1.25 eV": 25, "1.5 eV": 20, "2 eV": 15, "3 eV": 6.9, "5 eV": 5.7}, "plasmonic_quality_−ε1/ε2_at_633_nm": 0.5, "colour_CIELAB": {"L*": 82, "a*": -1, "b*": 4, "C*": 5}, "sunlight_absorbed_by_an_opaque_piece_percent": 35, "daylight_through_a_10_nm_film_percent": 30, "width_of_hyperbolic_range_eV": 0.0, "absorption_of_a_small_sphere_in_water_um2_per_um3": {"400 to 700 nm": 26, "700 to 1350 nm": 5.2}, "mean_interband_ε2_from_800_to_2500_nm": 46}, "ground_state": {"method": "r²SCAN", "program": "dft", "energy_above_hull_meV_per_atom": 32, "magnetic_order": "none"}, "notes_on_the_results": {"notes": ["The free electrons' plasma energy is 3.38 eV (3.2 along a, 3.2 along b and 3.7 along c). The plasmon is given for light polarised along c, where the crystal conducts best. That polarisation's ε₁ first rises through zero at 4.67 eV, but with an ε₂ of 4.7 that is too damped to count as a plasmon. With such a loss a zero counts only if its width is under a fifth of its energy, and this one's width is 2.09 eV. The lowest zero that is sharp, or has little loss, is the plasmon at 12.62 eV.", "For light polarised along c, the ε₂ of the transitions between bands is already over 1 at 0.3 eV, the lowest energy that is looked at, so no onset is given. A clear window, in which it stays under 1 just above the plasmon, is looked for only where the plasmon lies under 5 eV.", "At 633 nm, depending on the polarisation, it reflects 65% along a, 61% along b and 59% along c, a contrast of 6 points.", "The absorption of a small sphere of it in water has no strong, clear peak between 0.5 and 5 eV, but rises to 62 μm² per μm³ by 5 eV. The sphere's plasmon needs ε₁ near −3.5 and a small ε₂.", "From 3.33 eV to 4.67 eV, ε₁ is negative for one polarisation and positive for another, and that is the widest of several such stretches. But to count as hyperbolic it has to be larger in size than ε₂ in both, and no such range is 0.05 eV wide. Within that stretch it comes nearest at 3.49 eV, where ε is 1.7 + 4.6i along a, −2.0 + 6.4i along b and −2.6 + 7.0i along c."]}, "run_times": {"this_property": ["r²SCAN single point with independent-particle optics (20 atoms, 192 k-points, 96-point k-mesh for the optics, 267 bands, k·p interpolation between the k-points): 96 s on 16 vCPUs (Intel Xeon)."]}}